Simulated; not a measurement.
{"formula": "Cs2RbRuCl6", "space_group": "Fm-3m", "property": "magnetic ground state among collinear orders", "method": {"name": "r²SCAN+rVV10", "program": "dft", "known_error": "On insulators without a U in our tests, it told rightly whether a magnet has a net moment or is an antiferromagnet in 124 of 135, missed measured ordered moments by 0.4 μB on average, and gave an order to 9 of 22 that really have none. Its competing phases and elements may have used any of our builds. Put on one zero, their energies agreed within 0.13 meV per atom in nine of ten, but about one magnetic run in fifty ended in another state."}, "notes": ["The moments are spins alone, and a site's is that within a sphere whose radius is about 0.4 of its atom's shortest bond. That holds only a third to three quarters of a 4d or 5d ion's spin.", "Without a U, the gap in r²SCAN+rVV10 of a compound with moments on an open d shell can be several times too narrow."], "caution": "Some of these results are doubtful; see the notes after them.", "values": {"magnetic_order": "ferromagnetic", "kind_of_order_is_decided_in_this_method": false, "net_moment_μB_per_formula_unit": 1.0, "magnetisation_T": 0.037, "site_moments_μB": {"Ru": 0.74}, "list_of_orders_from_another_structure_or_filling": [{"order": "spins opposed in 7/12 of the Ru–Ru pairs at 7.60 Å", "energy_meV_per_magnetic_atom": -170}, {"order": "spins opposed in half of the Ru–Ru pairs at 7.60 Å", "energy_meV_per_magnetic_atom": -170}, {"order": "spins opposed in 2/3 of the Ru–Ru pairs at 7.60 Å", "energy_meV_per_magnetic_atom": -145}, {"order": "parallel spins", "energy_meV_per_magnetic_atom": 0}]}, "structure": {"cell": {"a": 10.765}, "sites": [["Cs", "8c", 0.25, 0.25, 0.25], ["Rb", "4a", 0, 0, 0], ["Ru", "4b", 0.5, 0.5, 0.5], ["Cl", "24e", 0.2805, 0, 0]], "relaxed_in": "r²SCAN+rVV10", "starting_structure": "a calculated one from the Alexandria database"}, "ground_state": {"method": "r²SCAN+rVV10", "program": "dft", "energy_above_hull_meV_per_atom": 27}, "notes_on_the_results": {"notes": ["By their coarse meshes of k-points, the list's energies can be several meV off.", "The magnetic order is undecided, since the lowest states are too close to rank with confidence. One of them has opposed spins and no net moment, and the values are for another.", "This is the lowest state found from nine collinear starts. The list's distances and energies, per Ru, are from rougher runs with fewer k-points, on the structure to which parallel spins first relaxed. With the two compared states relaxed and with the full k-points, the best other state lies 0.6 meV per Ru higher. The gap depends on the order: in r²SCAN+rVV10 and on the same k-points, another state, with opposed spins and no net moment, has a gap that is 0.09 eV wider. The list leaves out the state without moments, which lies at +171. In the list, the state at 0 is a metal.", "Parallel spins gain 174 meV per Ru on leaving the crystal's symmetry, under which the electrons share a degenerate level's orbitals equally. That comes from filling some of those orbitals rather than others, together with the distortion, and mostly from the filling if the atoms hardly move.", "A distortion to a lower symmetry strains the crystal by up to 0.2% and shifts atoms by up to 0.01 Å, which is averaged out in the structure that is given.", "The list is from before parallel spins gained 174 meV per Ru, so its differences hold much of that gain, and aren't couplings of the spins.", "The ground state leaves out spin–orbit coupling, which is strong on Ru, and can change or remove the moments, and with them the order and any gap."]}}